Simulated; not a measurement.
{"formula": "C18H36La2O18S6", "space_group": "P-1", "property": "effective masses", "method": {"name": "r²SCAN+rVV10 without spin–orbit coupling or phonons, as the bare bands' conductivity masses, averaged over each edge's carriers at 300 K", "program": "The DFT code and BoltzTraP2 26.3.1"}, "notes": ["A carrier's mass is the harmonic mean over directions.", "The distance to the next band is the least at one k-point, among the states within 0.1 eV of the edge.", "A density-of-states mass gives the effective density of states at 300 K, and can lie under the conductivity mass where a band isn't parabolic.", "Values are capped at 50 mₑ. A heavier mass is only rough, and the interpolation's noise can make it far too light.", "Coordinates of k are in the reciprocal axes of the conventional cell.", "The remaining notes are on the crystal's structure and ground state.", "The gap in r²SCAN+rVV10 is typically 20 to 30% too narrow, by our tests."], "caution": "Some of these results are doubtful; see the notes after them.", "values": {"electron_mass_mₑ": 27, "electron_masses_by_direction_mₑ": {"at 14° from a": 23, "at 21° from the normal to the ac plane": 27, "at 16° from c": 32}, "electron_density_of_states_mass_mₑ": 11, "effective_density_of_conduction_states_at_300_K_per_cm3": 9.7e+20, "conduction_bottom_at": "zone-boundary point k = (0, 0.5, 0)", "distance_to_the_next_conduction_band_eV": 0.0, "hole_mass_mₑ": 10, "hole_masses_by_direction_mₑ": {"at 11° from b": 4.0, "at 19° from the normal to the bc plane": 24, "at 3° from the normal to the ab plane": "over 50"}, "hole_density_of_states_mass_mₑ": 7.2, "effective_density_of_valence_states_at_300_K_per_cm3": 4.8e+20, "valence_top_at": "zone-boundary point k = (0, 0.5, −0.5)", "distance_to_the_next_valence_band_eV": 0.06}, "structure": {"cell": {"a": 8.07, "b": 8.529, "c": 13.413, "alpha": 103.35, "beta": 94.94, "gamma": 116.42}, "sites": [["La", "2i", 0.0405, 0.2734, 0.4967], ["H", "2i", -0.013, 0.3323, 0.9765], ["H", "2i", 0.0157, 0.265, 0.7941], ["H", "2i", 0.0521, 0.2427, 0.0707], ["H", "2i", 0.1793, 0.7022, 0.8287], ["H", "2i", 0.2055, 0.3735, 0.2278], ["H", "2i", 0.2439, 0.2894, 0.7928], ["H", "2i", 0.3217, 0.5468, 0.9878], ["H", "2i", 0.286, 0.8815, 0.7722], ["H", "2i", 0.2897, 0.9092, 0.0049], ["H", "2i", 0.2894, 0.902, 0.3334], ["H", "2i", 0.3385, 0.0908, 0.5654], ["H", "2i", 0.3565, 0.1783, 0.4342], ["H", "2i", 0.3709, 0.045, 0.2686], ["H", "2i", 0.3987, 0.4408, 0.0662], ["H", "2i", 0.4123, 0.9686, 0.6086], ["H", "2i", 0.4438, 0.5396, 0.2777], ["H", "2i", 0.4779, 0.3608, 0.5259], ["H", "2i", 0.469, 0.8865, 0.0771], ["C", "2i", 0.0229, 0.0335, 0.6946], ["C", "2i", 0.099, 0.1929, 0.7942], ["C", "2i", 0.0951, 0.3009, 0.0069], ["C", "2i", 0.2447, 0.5859, 0.3583], ["C", "2i", 0.2345, 0.6154, 0.6812], ["C", "2i", 0.2862, 0.4735, 0.0464], ["C", "2i", 0.3008, 0.5219, 0.2583], ["C", "2i", 0.2886, 0.7608, 0.785], ["C", "2i", 0.4406, 0.9763, 0.0404], ["O", "2i", 0.0211, 0.1248, 0.3016], ["O", "2i", 0.0086, 0.067, 0.6073], ["O", "2i", 0.1236, 0.612, 0.6066], ["O", "2i", 0.1742, 0.6923, 0.3656], ["O", "2i", 0.2729, 0.5219, 0.4303], ["O", "2i", 0.2898, 0.498, 0.6714], ["O", "2i", 0.2995, 0.9766, 0.5837], ["O", "2i", 0.351, 0.254, 0.5008], ["O", "2i", 0.3797, 0.0293, 0.3386], ["S", "2i", 0.0893, 0.112, 0.9083], ["S", "2i", 0.2847, 0.6342, 0.1617], ["S", "2i", 0.4793, 0.1777, 0.143]], "relaxed_in": "r²SCAN+rVV10", "starting_structure": "a measured one from the Crystallography Open Database"}, "ground_state": {"method": "r²SCAN+rVV10", "program": "dft", "energy_above_hull_meV_per_atom": 95, "magnetic_order": "none"}, "notes_on_the_results": {"notes": ["The valence band comes within 0.02 eV of its top at the zone-boundary point k = (0, 0.5, 0) too.", "Holes, whose edge lies at the zone-boundary point k = (0, 0.5, −0.5): 4.01 mₑ at 11° from b, 24.1 at 19° from the normal to the bc plane and 110 at 3° from the normal to the ab plane, with a harmonic mean of 10.0. Their band comes within 0.02 eV of that edge at the zone-boundary point k = (0, 0.5, 0), where the gap counts as direct. Their density-of-states mass, with all bands and valleys, is 7.20 mₑ. At the edge's own wavevector, the next band lies 0.32 eV lower. Among the states within 0.1 eV of the edge, that vertical distance falls to about 0.06 eV.", "HSE06 puts the conduction bottom at zone-boundary point k = (0, 0.5, −0.5), so the electrons' masses may differ from these.", "The remaining notes are on the crystal's structure and ground state.", "The crystal's relaxation moved far from the starting structure."], "on_the_method": {"known_error": "We have no test on bands as narrow as its electrons' and holes', whose masses depend strongly on the functional, and whose real carriers often hop as small polarons."}}, "run_times": {"this_property": ["r²SCAN+rVV10 single point with band energies, 5 runs (80 atoms, 18 k-points): from 21 s (bands at 38 k-points) to 93 s (bands at 320 k-points) on 16 vCPUs, summing to 5.2 min.", "BoltzTraP2, band interpolation and Boltzmann transport (80 atoms, 17 bands, 346 irreducible k-points): 9 s on 4 vCPUs (AMD EPYC).", "Together these used 83 vCPU-minutes."]}}